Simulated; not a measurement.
{"formula": "Cu2Ti3W(PO4)6", "space_group": "P1", "property": "band gap", "method": {"name": "HSE06, without phonons or spin–orbit coupling", "program": "dft", "known_error": "In our one test on a magnet of a 4d or 5d metal HSE06's gap was about 2 eV wider than the measured one, and in 44 magnetic insulators of 3d metals it missed by 0.7 eV on average."}, "notes": ["The least direct gap is taken within one spin.", "HSE06's band edges were sought on its k-mesh, at points where the ground state's bands lie at or near their edges, and where its own levels pointed to a narrower gap. So a place that symmetry doesn't fix is usually taken from those bands, and is only rough.", "Spin–orbit coupling, which is left out, may change this gap.", "An atomic sphere holds only a third to three quarters of a 4d or 5d ion's spin.", "Coordinates of k are in the reciprocal axes of the conventional cell.", "The remaining notes are on the crystal's structure and ground state.", "r²SCAN binds monovalent Cu in oxides too weakly against divalent Cu and the metal, by about 0.1 eV for each Cu atom in our test against measurement. So it makes Cu₂O unstable against CuO and Cu, though the real one is stable.", "The gap in r²SCAN+U may be too narrow, but a U on Mo or W can also open a gap in a crystal that is really a metal.", "The magnetic orders were compared without spin–orbit coupling, which is strong on W, and can change which is lowest.", "r²SCAN+U can choose the wrong magnetic order, or give one to a crystal that really has none.", "With a U, an order of the d orbitals can distort a crystal far more than it really does."], "caution": "Some of these results are doubtful; see the notes after them.", "structure": {"cell": {"a": 8.637, "b": 8.64, "c": 8.705, "alpha": 60.25, "beta": 60.41, "gamma": 60.25}, "sites": [["Cu", "1a", 0, 0, 0], ["Cu", "1a", 0.267, 0.7408, 0.517], ["Ti", "1a", 0.2103, 0.4517, 0.932], ["Ti", "1a", 0.4946, 0.7382, 0.0797], ["Ti", "1a", 0.9793, 0.2539, 0.5822], ["W", "1a", 0.7028, 0.9651, 0.4257], ["P", "1a", 0.1068, 0.6304, 0.2577], ["P", "1a", 0.3111, 0.1418, 0.756], ["P", "1a", 0.3791, 0.0686, 0.256], ["P", "1a", 0.5961, 0.5649, 0.7554], ["P", "1a", 0.8114, 0.3593, 0.2534], ["P", "1a", 0.8829, 0.8548, 0.7579], ["O", "1a", 0.0519, 0.4795, 0.4442], ["O", "1a", 0.0764, 0.6928, 0.7606], ["O", "1a", 0.1255, 0.1452, 0.7609], ["O", "1a", 0.1583, 0.5766, 0.0924], ["O", "1a", 0.2124, 0.1169, 0.4248], ["O", "1a", 0.2692, 0.329, 0.7692], ["O", "1a", 0.2689, 0.6677, 0.2451], ["O", "1a", 0.3514, 0.2185, 0.0723], ["O", "1a", 0.36, 0.9733, 0.9255], ["O", "1a", 0.3961, 0.8752, 0.2671], ["O", "1a", 0.4284, 0.5379, 0.7668], ["O", "1a", 0.466, 0.1267, 0.573], ["O", "1a", 0.5545, 0.6065, 0.9266], ["O", "1a", 0.5661, 0.0463, 0.2561], ["O", "1a", 0.6257, 0.5209, 0.2441], ["O", "1a", 0.6359, 0.7305, 0.5765], ["O", "1a", 0.7249, 0.8037, 0.9377], ["O", "1a", 0.7677, 0.385, 0.7478], ["O", "1a", 0.8024, 0.1811, 0.264], ["O", "1a", 0.8449, 0.3245, 0.427], ["O", "1a", 0.853, 0.8824, 0.5859], ["O", "1a", 0.9028, 0.0299, 0.7394], ["O", "1a", 0.937, 0.8202, 0.2422], ["O", "1a", 0.9754, 0.4061, 0.0777]], "relaxed_in": "r²SCAN+U (U = 1.4 eV on Ti and 3 eV on W)", "starting_structure": "a calculated one from the Materials Project"}, "values": {"band_gap_eV": 1.48, "gap_type": "indirect", "valence_top_at": "zone-boundary point k = (0, 0, 0.5)", "conduction_bottom_at": "near k = (0, 0.2, −0.13)", "least_direct_gap_eV": 1.52, "least_direct_gap_at": "zone-boundary point k = (0, 0, 0.5)", "band_gap_with_spin_orbit_eV": null, "sizes_of_the_largest_moments_within_atomic_spheres_μB": {"W": 0.91}}, "ground_state": {"method": "r²SCAN+U", "program": "dft", "energy_above_hull_meV_per_atom": 42, "band_gap_eV": 1.1, "band_gap_with_spin_orbit_eV": 1.09, "magnetic_order": "ferromagnetic", "kind_of_order_is_decided_in_this_method": false}, "notes_on_the_results": {"notes": ["Both edges belong to the majority spin.", "HSE06 can hold up moments and open a false gap in a compound of a 4d or 5d metal that is really a metal, as many ruthenates and molybdates are.", "HSE06 with spin–orbit coupling isn't set up here for magnets. The change that the coupling makes in r²SCAN+U would leave a gap of 1.46 eV, but what it does to this partly filled shell there needn't hold in HSE06.", "The remaining notes are on the crystal's structure and ground state.", "The crystal's relaxation moved far from the starting structure.", "The crystal's relaxation began in space group R3 with 36 atoms in the primitive cell, and didn't keep that symmetry.", "The magnetic order is undecided, since the lowest states are too close to rank with confidence. The spins lie 8.6 Å or more apart and hardly couple, so they would be paramagnetic at all but the lowest temperatures."]}, "run_times": {"this_property": ["HSE06 single point with band energies, 2 runs (36 atoms, 3×3×3 k-mesh, bands at 11 k-points, spin-polarised): 1.8 to 2.2 min each on 32 vCPUs (AMD EPYC).", "PBEsol+U single point, 2 runs (36 atoms, 8 k-points, spin-polarised): 26 to 30 s each on 4 vCPUs (AMD EPYC).", "PBEsol+U search for the lowest filling of the orbitals (36 atoms, 8 k-points, spin-polarised, light settings): 4.6 min on 4 vCPUs (AMD EPYC).", "Together these used 2.5 vCPU-hours."]}}